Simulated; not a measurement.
{"series": "Core levels of the products of the adsorption of HCl on GaN(10-10)", "what_changes": "how the surface is ended", "about": "These values are gathered from the members' own records, and the series may have further members that aren't given here. A pair of members is compared in the methods that have both. The methods disagree on it if two put it in opposite orders, each by more than any stated margin, and it's otherwise too close to tell if one is within that margin. Signs are counted likewise. A percentage is null where the mean size is within the margin. Agreement between methods doesn't show that they're right.", "quantities": [{"quantity": "Cl 2p3/2 binding energy from the clean face's vacuum level, in eV", "methods_and_checks": ["Plane-wave PAW DFT in VASP 6.6.1, as the difference of total energies with and without a core hole, corrected on a surface for the hole's periodic images. Each functional takes the same structure, which r²SCAN+rVV10 in our DFT code relaxed, mostly from a learned potential's proposal. Each element's binding energies are tied to one measured line, so the functionals' agreement on their size shows little, and it's their changes between members that test them. The runs have a frozen core, and on our test molecules r²SCAN's 2p shifts of Al, Si, P and S were on average 6 to 7% larger than all-electron PySCF's, by up to 0.6 eV, and some metals' were off by as large a share or more. A small shift whose initial- and final-state parts nearly cancel can be off by a larger one. A member with unlike atoms of an element gives the sort that its note names. Unless the quantity names an element, that atom can be of another element from one member to the next, as the one that binds comes first. Outside metals each face has its own zero, its vacuum level, so a change of binding energy between faces includes that of their potentials, and spectra wouldn't show it as it stands. Members can differ in their site and coverage, and their own records have the known errors."], "members": [{"member": "bare GaN(10-10)", "note": "2p3/2 of Cl, bonded to Ga of the surface; its sort is unchecked against measurements", "r²SCAN": 203.35, "HSE06": 203.31, "PBEsol": 203.41}, {"member": "GaN(10-10), with one NH₂ on each top Ga and one H on each top N", "note": "2p3/2 of Cl (which has no bond to the surface); its sort is unchecked against measurements", "r²SCAN": 201.36, "HSE06": 201.34, "PBEsol": 201.48}], "agreement": {"margin": 0.1, "all methods": {"on_each_member's_sign": {"agree": 2, "disagree": 0}, "on_each_pair's_order": {"agree": 1, "disagree": 0}}, "HSE06 against r²SCAN": {"on_each_member's_sign": {"agree": 2, "disagree": 0}, "on_each_pair's_order": {"agree": 1, "disagree": 0}, "mean_difference": -0.03, "mean_absolute_difference_as_percent_of_the_mean_size": 0.0, "mean_absolute_difference_in_changes_between_members_as_percent_of_their_mean_size": 1.0}, "PBEsol against r²SCAN": {"on_each_member's_sign": {"agree": 2, "disagree": 0}, "on_each_pair's_order": {"agree": 1, "disagree": 0}, "mean_difference": 0.09, "mean_absolute_difference_as_percent_of_the_mean_size": 0.0, "mean_absolute_difference_in_changes_between_members_as_percent_of_their_mean_size": 3.0}}}, {"quantity": "shift from free HCl's Cl bonded to H, in eV", "methods_and_checks": ["Plane-wave PAW DFT in VASP 6.6.1, as the difference of total energies with and without a core hole, corrected on a surface for the hole's periodic images. Each functional takes the same structure, which r²SCAN+rVV10 in our DFT code relaxed, mostly from a learned potential's proposal. Each element's binding energies are tied to one measured line, so the functionals' agreement on their size shows little, and it's their changes between members that test them. The runs have a frozen core, and on our test molecules r²SCAN's 2p shifts of Al, Si, P and S were on average 6 to 7% larger than all-electron PySCF's, by up to 0.6 eV, and some metals' were off by as large a share or more. A small shift whose initial- and final-state parts nearly cancel can be off by a larger one. A member with unlike atoms of an element gives the sort that its note names. Unless the quantity names an element, that atom can be of another element from one member to the next, as the one that binds comes first. Outside metals each face has its own zero, its vacuum level, so a change of binding energy between faces includes that of their potentials, and spectra wouldn't show it as it stands. Members can differ in their site and coverage, and their own records have the known errors."], "members": [{"member": "bare GaN(10-10)", "note": "2p3/2 of Cl, bonded to Ga of the surface; counted from free HCl's Cl bonded to H; its sort is unchecked against measurements", "r²SCAN": -4.04, "HSE06": -4.08, "PBEsol": -3.98}, {"member": "GaN(10-10), with one NH₂ on each top Ga and one H on each top N", "note": "2p3/2 of Cl (which has no bond to the surface); counted from free HCl's Cl bonded to H; its sort is unchecked against measurements", "r²SCAN": -6.03, "HSE06": -6.05, "PBEsol": -5.91}], "agreement": {"margin": 0.1, "all methods": {"on_each_member's_sign": {"agree": 2, "disagree": 0}, "on_each_pair's_order": {"agree": 1, "disagree": 0}}, "HSE06 against r²SCAN": {"on_each_member's_sign": {"agree": 2, "disagree": 0}, "on_each_pair's_order": {"agree": 1, "disagree": 0}, "mean_difference": -0.03, "mean_absolute_difference_as_percent_of_the_mean_size": 0.6, "mean_absolute_difference_in_changes_between_members_as_percent_of_their_mean_size": 1.0}, "PBEsol against r²SCAN": {"on_each_member's_sign": {"agree": 2, "disagree": 0}, "on_each_pair's_order": {"agree": 1, "disagree": 0}, "mean_difference": 0.09, "mean_absolute_difference_as_percent_of_the_mean_size": 1.8, "mean_absolute_difference_in_changes_between_members_as_percent_of_their_mean_size": 3.0}}}, {"quantity": "shift from the substrate's own line, of a surface atom that the species has changed, in eV", "methods_and_checks": ["Plane-wave PAW DFT in VASP 6.6.1, as the difference of total energies with and without a core hole, corrected on a surface for the hole's periodic images. Each functional takes the same structure, which r²SCAN+rVV10 in our DFT code relaxed, mostly from a learned potential's proposal. Each element's binding energies are tied to one measured line, so the functionals' agreement on their size shows little, and it's their changes between members that test them. The runs have a frozen core, and on our test molecules r²SCAN's 2p shifts of Al, Si, P and S were on average 6 to 7% larger than all-electron PySCF's, by up to 0.6 eV, and some metals' were off by as large a share or more. A small shift whose initial- and final-state parts nearly cancel can be off by a larger one. A member with unlike atoms of an element gives the sort that its note names. Unless the quantity names an element, that atom can be of another element from one member to the next, as the one that binds comes first. Outside metals each face has its own zero, its vacuum level, so a change of binding energy between faces includes that of their potentials, and spectra wouldn't show it as it stands. Members can differ in their site and coverage, and their own records have the known errors."], "members": [{"member": "bare GaN(10-10)", "note": "2p3/2 of surface Ga bonded to 3 N, and to Cl of the species; its sort is unchecked against measurements", "r²SCAN": 0.58, "HSE06": 0.62, "PBEsol": 0.54}, {"member": "GaN(10-10), with one NH₂ on each top Ga and one H on each top N", "note": "1s of surface N bonded to 3 H and Ga; its sort is unchecked against measurements", "r²SCAN": 3.06, "HSE06": 3.05, "PBEsol": 2.79}], "agreement": {"margin": 0.1, "all methods": {"on_each_member's_sign": {"agree": 2, "disagree": 0}, "on_each_pair's_order": {"agree": 1, "disagree": 0}}, "HSE06 against r²SCAN": {"on_each_member's_sign": {"agree": 2, "disagree": 0}, "on_each_pair's_order": {"agree": 1, "disagree": 0}, "mean_difference": 0.015, "mean_absolute_difference_as_percent_of_the_mean_size": 1.4, "mean_absolute_difference_in_changes_between_members_as_percent_of_their_mean_size": 2.0}, "PBEsol against r²SCAN": {"on_each_member's_sign": {"agree": 2, "disagree": 0}, "on_each_pair's_order": {"agree": 1, "disagree": 0}, "mean_difference": -0.155, "mean_absolute_difference_as_percent_of_the_mean_size": 8.5, "mean_absolute_difference_in_changes_between_members_as_percent_of_their_mean_size": 9.3}}}]}